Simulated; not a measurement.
{"formula": "CoRuAs4", "space_group": "P2/m", "property": "relaxed structure and formation energy", "method": {"name": "r²SCAN", "program": "dft", "known_error": "On compounds other than oxides and halides in our tests, it missed measured formation enthalpies by 0.06 eV per atom and volumes by 1.6% on average. Its competing phases and elements may have used any of our builds. Put on one zero, their energies agreed within 0.13 meV per atom in nine of ten, but about one magnetic run in fifty ended in another state."}, "notes": ["A learned potential took the relaxation's first steps, and DFT finished it. No distortion of lower symmetry was looked for, except any that an order of spins or orbitals brings, so the crystal may be unstable against one.", "The hull is built from a list of measured and predicted phases of these elements, in the same method. Most of those were relaxed by a learned potential and then loosely by DFT, which in a few left the potential's cell as it was.", "In our tests the cohesive energies of 22 transition metals missed by 0.4 eV per atom on average, and a compound carries its elements' errors in proportion.", "A label such as As1 counts that element's sites, in the structure's order.", "Our list of phases has no other structure of this formula, so none was compared.", "r²SCAN puts the magnetic metals Cr, Fe and Co too low in energy beside many of their compounds, so one that has been made can seem unstable, most of all where that element is among its competing phases. In our tests, the formation energies of CoSb, Co₂P, Zr₂Co, HfCo₂, FeGe, FeSi and Cr₃Si lay about 0.1 to 0.2 eV per atom above measured ones, but those of Pt's alloys with Cr or Fe (CrPt₃, FePt, FePt₃ and Fe₃Pt) lay about as far below.", "Its gap is called direct or indirect in the zone of the magnetic cell, which is twice as large as the crystal's primitive cell and folds its bands.", "r²SCAN can choose the wrong magnetic order, or give one to a crystal that really has none."], "caution": "Some of these results are doubtful; see the notes after them.", "structure": {"cell": {"a": 5.271, "b": 3.033, "c": 6.041, "beta": 90.08}, "sites": [["Co", "1a", 0, 0, 0], ["Ru", "1h", 0.5, 0.5, 0.5], ["As", "2m", 0.1692, 0, 0.641], ["As", "2n", 0.3132, 0.5, 0.1271]], "relaxed_in": "r²SCAN", "before_relaxation": {"source": "a calculated one, made by putting other elements into a structure from the Materials Project or the Crystallography Open Database and relaxing it with the learned potential PET-OMat", "space_group": "P2/m", "cell": {"a": 5.335, "b": 3.035, "c": 6.086, "beta": 90.18}, "sites": [["Co", "1a", 0, 0, 0], ["Ru", "1h", 0.5, 0.5, 0.5], ["As", "2m", 0.1696, 0, 0.6419], ["As", "2n", 0.314, 0.5, 0.1285]]}}, "values": {"formation_energy_eV_per_atom": -0.344, "energy_above_hull_meV_per_atom": 21, "cohesive_energy_eV_per_atom": 4.09, "band_gap_eV": 0.08, "gap_is_direct": false, "least_direct_gap_eV": 0.23, "density_g_per_cm3": 7.9, "volume_Å3_per_atom": 16.09, "magnetic_order": "antiferromagnetic", "kind_of_order_is_decided_in_this_method": true, "net_moment_μB_per_formula_unit": 0.0, "dimensions_of_bonding": 3, "is_polar": false, "nearest_neighbours_Å": {"Co–As": 2.35, "Ru–As": 2.46}, "neighbours": {"Co": "6 As (2 at 2.35 and 4 at 2.37 Å) [CoAs₆ octahedron, angles 80 to 100°]", "Ru": "6 As at 2.46 Å and 2 Ru at 3.03 Å [RuAs₆ octahedron, angles 76 to 104°]", "As1": "1 Co at 2.35 Å, 2 Ru at 2.46 Å and 1 As at 2.47 Å", "As2": "2 Co at 2.37 Å, 1 Ru at 2.46 Å and 1 As at 2.50 Å"}, "shortest_distances_of_other_pairs_Å": {"Co–Co": 3.03}, "lowest_mixture_of_other_formulas": [{"formula": "CoAs2", "space_group": "P2_1/c", "share_of_atoms": 0.5, "formation_energy_eV_per_atom": -0.277, "structure_is_from": "the Materials Project"}, {"formula": "RuAs2", "space_group": "Pnnm", "share_of_atoms": 0.5, "formation_energy_eV_per_atom": -0.451, "structure_is_from": "the Materials Project"}], "energy_above_that_mixture_meV_per_atom": 21}, "notes_on_the_results": {"notes": ["Through its 6 As, Co shares edges with 2 Co, and corners with 8 Ru. Through its 6 As, Ru shares edges with 2 Ru, and corners with 8 Co.", "The formation energy is relative to ferromagnetic fcc Co (lower in r²SCAN than its usual form), hcp Ru and black As (not its usual form).", "In r²SCAN, a gap as narrow as this crystal's is often half the real one, or less."]}, "run_times": {"relaxation_and_ground_state": ["r²SCAN single point, 8 runs (6 atoms): from 9 s (320 k-points, light settings) to 24 s (864 k-points) on 4 vCPUs (AMD EPYC), summing to 97 s.", "r²SCAN single point, 8 runs (12 atoms, spin-polarised): from 10 s (180 k-points, light settings) to 23 s (432 k-points) on 16 vCPUs (AMD EPYC), summing to 1.8 min.", "r²SCAN relaxation (6 atoms, 378 k-points, 6 steps): 9 s on 16 vCPUs (AMD EPYC).", "r²SCAN single point with band energies, 5 runs (12 atoms, 432 k-points, spin-polarised): from 25 s (bands at 17 k-points) to 46 s (bands at 200 k-points) on 16 vCPUs (AMD EPYC), summing to 2.8 min.", "Together these used 82 vCPU-minutes."]}}